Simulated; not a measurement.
{"material": "amorphous Si₆₉B₃₁ oxynitride with 34% N", "family": "silicate glasses and oxynitrides", "design": {"base": "Si", "second": "B", "second_percent": 31, "third": null, "third_percent": 0, "fourth": null, "fourth_percent": 0, "nitrogen": 34}, "nominal_atomic_percent": {"B": 12.03, "N": 20.81, "O": 40.39, "Si": 26.78}, "method": "One cell of this glass, which learned potentials quenched from the melt and DFT then relaxed. One cell's values scatter about the glass's. Springs kept the hot anions from pairing. So fast a quench leaves more disorder than a real glass has, and the composition may really crystallise or unmix. VASP then calculated the cells in r²SCAN+rVV10 at one k-point, without spin. A cell counts as relaxed if no force is over 0.15 eV/Å. A learned potential proposes how the ions follow a strain or a field, and directions in which it slides are pinned. That can leave one cell's modulus a fifth too high. The moduli are Voigt's averages, an upper bound. Neighbours are counted within 1.32 times the cation's usual distance to its three nearest anions, and their means are over the cations. The mean bond length averages each kind of bond's median. The formation energy is from the elements' crystals and molecules, whose runs had their own cutoff and k-meshes, with no correction. The electrons' responses are plain r²SCAN's. The spectrum is of independent electrons on a finer mesh, with the empty bands raised by HSE06's shift. Tauc's line is fitted where α is 30,000 to 200,000 per cm, and no gap is given where it ends well below the cells' lowest transitions. The index is at 633 nm, from ε∞ in a finite field, with that spectrum's dispersion.", "check_against_measurements": {"summary": "Against measurements on dense films and bulk glasses of oxides and oxynitrides, this method's mean error, and its root-mean-square error in a change, were: density 1% low and 5% (45 cases); Young's modulus 18% low and 21% (29 cases); index 1% high and 3% (34 cases); dielectric constant κ 3% low and 37% (76 cases); Tauc gap 13% low and 23% (31 cases, and 1 with no value). Over amorphous materials of all sorts, they were 1% high and 2% for 50 bond lengths, and 1% high and 13% for 53 coordination numbers. No formation energy or thermal conductivity was compared.", "properties": {"density": {"bar": "met", "least_change_taken_as_resolved": "12%"}, "Young's modulus": {"bar": "missed, with an error in a change of 21% (23% among films), against a bar of 11% and 64% for predicting no change", "least_change_taken_as_resolved": "26%"}, "refractive index": {"bar": "missed, with an error in a change of 4.1% among films, against a bar of 3.5% and 19% for predicting no change", "least_change_taken_as_resolved": "7%"}, "dielectric constant κ": {"bar": "missed, with an error in a change of 37% (45% among films), against a bar of 15% and 90% for predicting no change", "least_change_taken_as_resolved": "57%"}, "Tauc gap": {"bar": "missed, with an error in a change of 23%, against a bar of 9% and 39% for predicting no change", "least_change_taken_as_resolved": "26%"}, "mean bond length": {"bar": "missed, with an error in a change of 2.7% among films, against a bar of 2% and 22% for predicting no change", "least_change_taken_as_resolved": "4%"}, "mean coordination number": {"bar": "missed, with an error in a change of 13% (15% among films), against a bar of 10% and 69% for predicting no change", "least_change_taken_as_resolved": "17%"}}}, "caution": "Some of these results are doubtful; see the notes after them.", "atoms_in_the_cell": {"B": 12, "N": 22, "O": 41, "Si": 28}, "density_g_per_cm3": 2.277, "youngs_modulus_gpa": 94.021, "mean_coordination": 3.625, "mean_bond_length_angstrom": 1.605, "formation_energy_ev_per_atom": -2.083, "static_dielectric_constant": 4.822, "refractive_index": 1.624, "tauc_gap_ev": 5.506, "bulk_modulus_gpa": 66.08, "shear_modulus_gpa": 37.225, "electronic_dielectric_constant": 2.588, "hse06_gap_between_levels_at_gamma_ev": 3.402, "failures": [], "structure_from_the_learned_potential": {"cubic_cell_side_angstrom": 11.118, "positions_angstrom": {"B": [[2.207, 10.892, 6.28], [7.494, 0.224, 6.441], [9.459, 10.306, 5.086], [5.847, 7.77, 2.529], [4.9, 9.445, 1.814], [7.99, 4.061, 6.218], [6.359, 5.727, 6.382], [11.069, 9.309, 8.473], [3.499, 9.655, 5.94], [7.727, 11.058, 2.172], [0.596, 9.364, 5.17], [2.05, 1.215, 9.654]], "N": [[2.132, 6.286, 9.872], [0.66, 8.456, 9.079], [6.091, 3.511, 9.449], [10.205, 8.176, 2.562], [4.594, 10.865, 1.573], [8.685, 0.31, 5.541], [4.028, 4.453, 10.929], [8.309, 10.063, 1.477], [7.067, 0.9, 2.738], [4.507, 8.483, 2.884], [1.984, 9.473, 5.731], [3.623, 11.026, 6.314], [7.22, 5.049, 5.498], [5.967, 8.61, 1.255], [4.351, 2.44, 7.328], [5.934, 5.123, 7.607], [7.789, 10.979, 7.828], [0.229, 7.98, 5.078], [3.312, 4.551, 8.069], [5.195, 2.008, 0.689], [6.648, 6.875, 3.161], [8.634, 8.065, 0.035]], "O": [[1.262, 0.677, 6.492], [10.339, 6.315, 9.76], [1.933, 2.169, 8.699], [6.232, 0.635, 6.107], [9.481, 0.445, 9.925], [1.782, 8.377, 2.57], [9.821, 1.642, 7.512], [2.436, 3.806, 3.063], [8.741, 2.991, 1.099], [9.086, 6.49, 4.433], [2.058, 1.518, 4.137], [1.976, 6.712, 6.988], [0.654, 5.95, 2.834], [1.795, 3.173, 6.255], [10.719, 1.246, 1.065], [1.446, 4.616, 0.709], [6.546, 4.344, 0.854], [10.777, 2.13, 5.041], [7.778, 5.856, 9.586], [10.759, 9.886, 0.475], [11.034, 3.493, 2.501], [8.899, 9.102, 4.808], [0.922, 0.546, 10.047], [0.478, 7.379, 0.523], [6.842, 10.051, 10.252], [3.23, 0.827, 10.209], [4.531, 1.97, 3.294], [5.228, 0.105, 8.467], [6.058, 7.032, 6.175], [8.981, 5.513, 0.761], [8.46, 2.982, 5.538], [3.088, 6.398, 1.602], [8.07, 4.554, 3.049], [6.173, 8.82, 8.059], [4.164, 7.179, 8.256], [10.866, 10.405, 4.934], [4.301, 8.645, 6.106], [2.604, 1.605, 1.524], [10.388, 10.215, 7.843], [2.788, 6.951, 4.41], [8.267, 4.089, 7.592]], "Si": [[2.957, 2.246, 2.985], [6.497, 10.258, 8.711], [0.555, 7.428, 2.117], [5.192, 7.867, 7.229], [3.154, 7.511, 2.838], [9.6, 8.97, 1.188], [1.803, 7.459, 5.58], [5.396, 3.583, 11.075], [1.209, 4.528, 2.287], [0.645, 7.094, 10.046], [2.824, 5.44, 0.191], [8.931, 6.461, 10.558], [7.62, 5.84, 3.98], [3.83, 0.961, 0.582], [4.887, 0.859, 7.062], [7.985, 4.455, 1.468], [5.525, 1.186, 2.189], [4.928, 3.895, 8.181], [2.88, 6.176, 8.321], [9.352, 0.315, 8.314], [1.197, 1.928, 5.425], [9.462, 1.803, 5.913], [7.168, 4.649, 8.687], [2.732, 3.049, 7.58], [10.753, 0.208, 10.91], [10.169, 2.61, 1.563], [9.813, 7.869, 4.213], [7.284, 9.106, 0.369]]}}, "structure_relaxed_by_dft": {"cubic_cell_side_angstrom": 11.109, "positions_angstrom": {"B": [[2.194, 10.893, 6.271], [7.47, 0.214, 6.414], [9.44, 10.29, 5.072], [5.858, 7.762, 2.527], [4.904, 9.448, 1.83], [7.971, 4.052, 6.22], [6.345, 5.723, 6.371], [11.065, 9.275, 8.45], [3.508, 9.665, 5.925], [7.734, 11.059, 2.185], [0.588, 9.358, 5.144], [2.048, 1.205, 9.64]], "N": [[2.132, 6.287, 9.872], [0.705, 8.488, 9.103], [6.09, 3.527, 9.458], [10.199, 8.164, 2.571], [4.595, 10.865, 1.578], [8.665, 0.298, 5.515], [4.025, 4.453, 10.921], [8.328, 10.076, 1.474], [7.058, 0.891, 2.759], [4.51, 8.476, 2.894], [1.984, 9.451, 5.721], [3.601, 11.04, 6.286], [7.205, 5.039, 5.496], [5.983, 8.625, 1.269], [4.335, 2.437, 7.343], [5.922, 5.112, 7.593], [7.772, 10.954, 7.801], [0.215, 7.973, 5.086], [3.307, 4.555, 8.055], [5.195, 2.021, 0.703], [6.662, 6.846, 3.132], [8.638, 8.08, 0.031]], "O": [[1.229, 0.661, 6.482], [10.334, 6.336, 9.742], [1.927, 2.174, 8.698], [6.208, 0.636, 6.088], [9.485, 0.384, 9.896], [1.785, 8.384, 2.573], [9.814, 1.608, 7.495], [2.447, 3.813, 3.075], [8.74, 2.999, 1.079], [9.08, 6.46, 4.445], [2.043, 1.511, 4.132], [1.952, 6.702, 6.991], [0.67, 5.952, 2.854], [1.781, 3.165, 6.246], [10.718, 1.263, 1.006], [1.447, 4.628, 0.72], [6.538, 4.363, 0.869], [10.753, 2.127, 5.023], [7.773, 5.868, 9.577], [10.787, 9.868, 0.499], [11.04, 3.479, 2.49], [8.88, 9.078, 4.81], [0.93, 0.502, 9.997], [0.474, 7.369, 0.532], [6.843, 10.078, 10.251], [3.23, 0.831, 10.208], [4.527, 1.972, 3.315], [5.209, 0.079, 8.439], [6.046, 7.027, 6.168], [8.979, 5.519, 0.76], [8.431, 2.965, 5.553], [3.101, 6.408, 1.604], [8.075, 4.523, 3.057], [6.186, 8.785, 8.086], [4.155, 7.173, 8.242], [10.849, 10.398, 4.89], [4.319, 8.67, 6.118], [2.601, 1.621, 1.522], [10.352, 10.143, 7.798], [2.789, 6.953, 4.421], [8.265, 4.106, 7.594]], "Si": [[2.954, 2.246, 2.992], [6.493, 10.247, 8.703], [0.558, 7.425, 2.124], [5.191, 7.868, 7.23], [3.151, 7.512, 2.853], [9.607, 8.968, 1.198], [1.791, 7.471, 5.587], [5.396, 3.591, 11.083], [1.213, 4.527, 2.301], [0.651, 7.108, 10.044], [2.826, 5.444, 0.195], [8.927, 6.474, 10.55], [7.616, 5.818, 3.977], [3.832, 0.968, 0.587], [4.865, 0.856, 7.045], [7.984, 4.459, 1.472], [5.525, 1.197, 2.206], [4.919, 3.892, 8.19], [2.868, 6.174, 8.316], [9.342, 0.271, 8.285], [1.178, 1.918, 5.42], [9.441, 1.785, 5.897], [7.158, 4.659, 8.684], [2.719, 3.056, 7.574], [10.764, 0.181, 10.884], [10.168, 2.611, 1.544], [9.798, 7.846, 4.217], [7.292, 9.127, 0.372]]}}, "notes_on_the_results": {"known_limit": "Over the 6 cells of amorphous Si₆₉B₃₁ oxynitride with 34% N, 13 of the 72 B atoms have only two neighbours. The learned potential's fast quench often leaves such atoms, so boron's coordination here, and the properties that depend on it, needn't be a real glass's."}, "run_times": ["melt and quench on the learned potential PET-MAD-S 1.6 (with VASP's single points, to correct its pressure), 6 runs (98 to 103 atoms): 4,630 to 6,402 s each on 4 vCPUs (AMD EPYC).", "r²SCAN+rVV10 relaxation in VASP, 6 runs (98 to 103 atoms): 289 to 630 s each on 16 vCPUs (AMD EPYC, Intel Xeon).", "r²SCAN response to a field in VASP, 4 runs (98 to 103 atoms): 534 to 1,646 s each on 16 vCPUs (AMD EPYC, Intel Xeon).", "r²SCAN+rVV10 force constants in VASP, 4 runs (98 to 103 atoms): 433 to 680 s each on 16 vCPUs (AMD EPYC, Intel Xeon).", "r²SCAN+rVV10 elastic constants in VASP, 6 runs (98 to 103 atoms): 564 to 1,562 s each on 16 vCPUs (AMD EPYC).", "HSE06 levels in VASP, 4 runs (98 to 103 atoms): 102 to 145 s each on 16 vCPUs (AMD EPYC, Intel Xeon).", "r²SCAN optical spectrum in VASP, 4 runs (98 to 103 atoms): 369 to 843 s each on 16 vCPUs (AMD EPYC, Intel Xeon).", "r²SCAN response to a field in VASP (again, by damped steps, as the Born charges had missed their sum rule), 2 runs (98 to 103 atoms): 918 to 2,119 s each on 16 vCPUs (AMD EPYC, Intel Xeon)."]}